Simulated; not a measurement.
{"formula": "Ni7InP2", "space_group": "I4/mmm", "property": "electric field gradients and quadrupole couplings", "method": {"name": "r²SCAN", "program": "our DFT code", "known_error": "In our tests on 74 crystals, 83 quadrupole couplings of various elements lay typically 10% from the measured ones, and within 25% four times in five, though small ones can be far off."}, "notes": ["The gradients are for atoms at rest. Vzz is the tensor's principal value of largest size. A coupling is the size of eQVzz/h, for the isotope's tabulated quadrupole moment Q (Stone, IAEA, INDC(NDS)-0833, 2021). A site's number counts its element's sites in the structure's order.", "Spin–orbit coupling is left out, which can move the gradients at and beside In. In our tests it moved some heavy elements' by next to nothing, and Bi's in Bi₂Se₃ by over half."], "caution": "Some of these results are doubtful; see the notes after them.", "structure": {"cell": {"a": 3.661, "c": 17.936}, "sites": [["Ni", "2a", 0, 0, 0], ["Ni", "4d", 0, 0.5, 0.25], ["Ni", "8g", 0, 0.5, 0.1069], ["In", "2b", 0, 0, 0.5], ["P", "4e", 0, 0, 0.1746]], "relaxed_in": "r²SCAN", "starting_structure": "a calculated one from the Alexandria database"}, "values": {"sites": {"Ni1": {"Vzz_1e21_V_per_m2": -1.09, "asymmetry": 0.0, "isotope": "61Ni", "quadrupole_coupling_size_MHz": 4.25, "highest_NQR_line_MHz": 2.13}, "Ni2": {"Vzz_1e21_V_per_m2": -0.82, "asymmetry": 0.0, "isotope": "61Ni", "quadrupole_coupling_size_MHz": 3.21, "highest_NQR_line_MHz": 1.61}, "Ni3": {"Vzz_1e21_V_per_m2": 1.15, "asymmetry": 0.27, "isotope": "61Ni", "quadrupole_coupling_size_MHz": 4.52, "highest_NQR_line_MHz": 2.29}, "In": {"Vzz_1e21_V_per_m2": -1.18, "asymmetry": 0.0, "Vzz_axis": "along c", "isotope": "115In", "quadrupole_coupling_size_MHz": 22.0, "highest_NQR_line_MHz": 3.67}, "P": {"Vzz_1e21_V_per_m2": 0.79, "asymmetry": 0.0}}}, "ground_state": {"method": "r²SCAN", "program": "our DFT code", "energy_above_hull_meV_per_atom": 20, "magnetic_order": "none"}, "notes_on_the_results": {"notes": ["By Löwdin's projections, In's p orbital along the axis of Vzz holds 0.95 electrons, and the two across it 0.86 each on average. These counts move charge from anions to cations, so they compare only between sites with like neighbours, and to about 0.03 electron. In our tests an imbalance of under 0.2 electron followed the gradient poorly.", "The gradient at Ni1, Ni2 and Ni3 is less sure than the known error says. In our repeats of gradients over 0.3 × 10²¹ V/m² that passed our other checks, our DFT code's and VASP's sizes differed by over a quarter at 17 of 48 sites of Ni and 12 of 44 of Ir, against 4% of all others.", "At Ni1, Ni2, Ni3 and P, a coarser mesh of k-points may change the gradient by up to a quarter, or by 0.04 × 10²¹ V/m² where it is small."]}, "run_times": {"this_property": ["Our DFT code, r²SCAN single point with electric field gradients (10 atoms, 3,456 k-points): 26 s on 16 vCPUs (AMD EPYC).", "Our DFT code, r²SCAN single point with electric field gradients (10 atoms, 1,600 k-points): 45 s on 4 vCPUs (AMD EPYC).", "Our DFT code, r²SCAN single point (10 atoms, 800 k-points): 33 s on 4 vCPUs (AMD EPYC).", "Together these used 12 vCPU-minutes."]}}